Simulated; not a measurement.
{"formula": "Ba3Pt7Sn2", "space_group": "R-3m", "property": "relaxed structure and formation energy", "method": {"name": "r²SCAN", "program": "our DFT code", "known_error": "On alloys and other crystals with few anions or none in our tests, it missed measured formation enthalpies by 0.05 eV per atom and volumes by 1.5% on average. Its competing phases and elements may have used any of our builds. Put on one zero, their energies agreed within 0.13 meV per atom in nine of ten, but about one magnetic run in fifty ended in another state."}, "notes": ["A learned potential took the relaxation's first steps, and DFT finished it. No distortion of lower symmetry was looked for, except any that an order of spins or orbitals brings, so the crystal may be unstable against one.", "The values with spin–orbit coupling rest on a further run, with no atom moved. All the others leave it out. In our tests on six compounds, our DFT code and VASP differed by 0.01 eV per atom on average in the coupling's effect on the formation energy.", "The hull is built from a list of measured and predicted phases of these elements, in the same method. Most of those were relaxed by a learned potential and then loosely by DFT, which in a few left the potential's cell as it was.", "In our tests the cohesive energies of 22 transition metals missed by 0.4 eV per atom on average, and a compound carries its elements' errors in proportion.", "The states at the Fermi level are averaged over about 0.1 eV.", "A label such as Ba1 counts that element's sites, in the structure's order.", "The formation energy is relative to bcc Ba, fcc Pt and grey Sn.", "Our list of phases has no other structure of this formula, so none was compared.", "r²SCAN puts grey tin, the reference for Sn, about 0.1 eV per atom too far below white tin, the metal (against the real difference in Mehl et al., arXiv:2010.07168). So a metal's formation energy can be about 0.1 eV too high for each Sn atom, as our fit to measured intermetallics also finds, with a wide scatter. That changes its energy above the hull only where elemental Sn is a competing phase."], "values": {"formation_energy_eV_per_atom": -0.747, "energy_above_hull_meV_per_atom": 75, "cohesive_energy_eV_per_atom": 5.11, "band_gap_eV": 0.0, "states_at_fermi_level_per_eV_per_atom": 0.36, "unenhanced_sommerfeld_coefficient_mJ_per_K2_per_mol_of_atoms": 0.85, "density_g_per_cm3": 12.76, "volume_Å3_per_atom": 21.85, "magnetic_order": "none", "formation_energy_with_spin_orbit_eV_per_atom": -0.705, "band_gap_with_spin_orbit_eV": 0.0, "states_at_fermi_level_with_spin_orbit_per_eV_per_atom": 0.37, "dimensions_of_bonding": 3, "is_polar": false, "nearest_neighbours_Å": {"Pt–Sn": 2.66, "Pt–Pt": 2.82, "Ba–Pt": 3.37, "Ba–Sn": 3.39}, "neighbours": {"Ba1": "6 Sn at 3.39 Å, 12 Pt at 3.61 Å and 2 Ba at 3.77 Å", "Ba2": "12 Pt (6 at 3.37, 3 at 3.42 and 3 at 3.44 Å) and 4 Ba (3 at 3.62 and 1 at 3.77 Å)", "Pt1": "6 Pt at 2.82 Å and 6 Ba at 3.44 Å [icosahedron]", "Pt2": "2 Sn at 2.66 and 2.75 Å, 5 Pt (3 at 2.82 and 2 at 3.04 Å) and 5 Ba (2 at 3.37, 1 at 3.42 and 2 at 3.61 Å)", "Sn": "6 Pt (3 at 2.66 and 3 at 2.75 Å), 3 Ba at 3.39 Å and 3 Sn at 3.39 Å"}, "lowest_mixture_of_other_formulas": [{"formula": "BaPt2", "space_group": "Fd-3m", "share_of_atoms": 0.625, "formation_energy_eV_per_atom": -0.863, "structure_is_from": "the Materials Project"}, {"formula": "BaPt2Sn2", "space_group": "P2_1/m", "share_of_atoms": 0.208, "formation_energy_eV_per_atom": -0.869, "structure_is_from": "OQMD"}, {"formula": "PtSn", "space_group": "P6_3/mmc", "share_of_atoms": 0.167, "formation_energy_eV_per_atom": -0.607, "structure_is_from": "the Materials Project"}], "energy_above_that_mixture_meV_per_atom": 75}, "structure": {"cell": {"a": 5.86, "c": 26.443}, "sites": [["Ba", "3a", 0, 0, 0], ["Ba", "6c", 0, 0, 0.1424], ["Pt", "3b", 0, 0, 0.5], ["Pt", "18h", 0.1607, 0.8393, 0.4131], ["Sn", "6c", 0, 0, 0.3293]], "relaxed_in": "r²SCAN", "before_relaxation": {"source": "a calculated one from the Alexandria database", "space_group": "R-3m", "cell": {"a": 5.908, "c": 26.661}, "sites": [["Ba", "3a", 0, 0, 0], ["Ba", "6c", 0, 0, 0.1424], ["Pt", "3b", 0, 0, 0.5], ["Pt", "18h", 0.1614, 0.8386, 0.4134], ["Sn", "6c", 0, 0, 0.3298]]}}, "notes_on_the_results": {"notes": ["No lower state came from starting with parallel spins."]}, "run_times": {"relaxation_and_ground_state": ["The learned potential PET-MAD, first guess at the structure, which DFT may not use (12 atoms): 11 s on 4 vCPUs (AMD EPYC).", "Our DFT code, r²SCAN single point, 5 runs (12 atoms): from 18 s (196 k-points, light settings) to 39 s (392 k-points) on 4 vCPUs (Intel Xeon), summing to 2.6 min.", "Our DFT code, r²SCAN relaxation (12 atoms, 196 k-points, 6 steps): 8 s on 16 vCPUs (AMD EPYC).", "Our DFT code, r²SCAN single point with band energies (12 atoms, 196 k-points, bands at 98 k-points): 11 s on 16 vCPUs (AMD EPYC).", "Our DFT code, r²SCAN single point with density of states (12 atoms, 108 k-points, 864-point k-mesh for the density of states): 24 s on 16 vCPUs (Intel Xeon).", "Our DFT code, r²SCAN+SOC single point with density of states (12 atoms, 108 k-points, 864-point k-mesh for the density of states): 31 s on 16 vCPUs (AMD EPYC).", "Together these used 31 vCPU-minutes."]}}